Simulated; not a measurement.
{"formula": "RbCrIO6", "space_group": "C2", "property": "magnetocrystalline anisotropy and orbital moments", "method": {"name": "r²SCAN with spin–orbit coupling, in the projected form, by second variation", "program": "dft", "known_error": "Our tests hardly cover such a crystal, and so don't give its error. r²SCAN has no unique form for spins that can tilt. On 60 random magnets with small cells, in the DFT code but with older PAW data and coarser k-meshes, the spin–orbit part in its multicollinear form, which we trust less, differed from the projected form's by a median of 21%, and had the other sign for 6. In the projected form, second variation came within 10% of self-consistent runs for 56 of the 58 of those that had both."}, "notes": ["These values belong to the calculated collinear order, which may well not be the real one, and another order would have others.", "In the calculated order, spins are opposed in half of the Cr–Cr pairs at 5.05 Å and in all at 5.16 Å. The real crystal's pattern can be another.", "The anisotropy is for 0 K, and includes the dipolar energy. We haven't tested the orbital moments against measurements.", "An element's sites are numbered as they come in the structure.", "The remaining notes are on the crystal's structure and ground state.", "r²SCAN can choose the wrong magnetic order, or give one to a crystal that really has none."], "caution": "Some of these results are doubtful; see the notes after them.", "values": {"anisotropy_constant_MJ_per_m3": 0.035, "anisotropy_energy_meV_per_magnetic_atom": 0.031, "easy_axis": "[0.39 0.10 1]", "hard_axis": "[1 −0.01 −0.24]", "direction_is_clear_of_the_known_error": false, "orbital_moments_μB": {"spins along [0.39 0.10 1]": {"Cr": -0.029}, "spins along [−0.03 1 −0.18]": {"Cr": -0.028}}}, "structure": {"cell": {"a": 5.165, "b": 8.669, "c": 6.369, "beta": 91.27}, "sites": [["Rb", "2a", 0, 0, 0], ["Cr", "2b", 0, 0.6754, 0.5], ["I", "2b", 0, 0.3318, 0.5], ["O", "4c", 0.1123, 0.4971, 0.6684], ["O", "4c", 0.189, 0.1921, 0.6681], ["O", "4c", 0.1979, 0.8023, 0.6698]], "relaxed_in": "r²SCAN", "starting_structure": "a calculated one from the Alexandria database"}, "ground_state": {"method": "r²SCAN", "program": "dft", "energy_above_hull_meV_per_atom": 67, "magnetic_order": "antiferromagnetic"}, "notes_on_the_results": {"notes": ["These values may be far off, even in sign, since it is an insulator whose Cr has 2 of one spin's d orbitals, and none of the other's, over 80% full.", "Spin–orbit coupling is added to the collinear state by second variation. In r²SCAN the spin moments within atomic spheres are Cr ±1.61, O3 ±0.05 μB. Without spin–orbit coupling, and on a rough k-mesh, the gap is about 1.1 eV.", "The easiest direction comes out as [0.39 0.10 1]. Spins along [−0.03 1 −0.18] cost 0.0312 meV per magnetic atom more, and along [1 −0.01 −0.24], the hardest, 0.1916. The barrier between the first two is K = 0.0351 MJ/m³. K is less than semilocal functionals usually miss by in an insulator, so which direction is easier isn't settled. The order has less symmetry than the crystal, and this is for the domain whose spins are reversed by the shortest step along [1 −1 0] and kept by that along [110].", "In meV per magnetic atom, the energy along [−0.03 1 −0.18] less that along [0.39 0.10 1] is made of +0.0293 from spin–orbit coupling in second variation and +0.0019 from the dipolar fields between the atoms (without a sample's shape). Half the change in each element's spin–orbit energy is Rb +0.0005, Cr +0.0315, I +0.0042, O −0.0066. That splits what two elements cause together equally between them, and would add up to the first part if second order were exact.", "Orbital moments are means over a site's atoms, projected on orthogonalised (Löwdin) atomic orbitals, in second variation, and positive where parallel to the atom's spin.", "The dipolar part is summed over the spin density of the run without spin–orbit coupling. It leaves out each atom's field on itself, taking an atom to be all the points that lie nearest to it. With touching spheres as the atoms, it would be +0.0033 meV per magnetic atom, in place of +0.0019.", "In its projected form, r²SCAN sees the spin density only along the direction that is being tested, so a tilt of the spins away from that direction has no exchange field.", "The finest k-mesh has 288 points, with a smearing of 0.05 eV. The directions are compared by their free energies at that smearing. The PAW data and the cutoff, of 594 eV, are the defaults of the DFT code.", "The remaining notes are on the crystal's structure and ground state.", "Without a U, the gap in r²SCAN of a compound with moments on an open d shell can be several times too narrow."]}, "run_times": {"this_property": ["r²SCAN single point (18 atoms, 36 k-points, spin-polarised): 35 s on 4 vCPUs (Intel Xeon).", "NumPy and SciPy, dipolar sum over the spin density: 12 s on 4 vCPUs (Intel Xeon).", "r²SCAN single point with force-theorem magnetic anisotropy, continued from the converged state, 2 runs (18 atoms, 36 k-points, spin-polarised): 3.2 min and 12 min (288-point k-mesh for the non-self-consistent bands) on 4 vCPUs (Intel Xeon).", "Together these used 64 vCPU-minutes."]}}